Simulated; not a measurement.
{"formula": "Y6Si2Bi", "space_group": "Immm", "property": "Bader charges", "method": {"name": "r²SCAN, with Bader's analysis of the density", "program": "our DFT code", "known_error": "In our tests on over 100 crystals, our DFT code's and VASP's mean charges of an element differed by 0.01 e in the median, and by about 0.3 e at most, in perchlorates, where our DFT code's match a calculation with all the electrons."}, "notes": ["Sites are numbered by element in the order of the structure's list, and are given only where an element's atoms differ by 0.05 e or more.", "A Bader charge is not an oxidation state: in a salt it's usually smaller, and in an alloy it also counts how the atoms share the space.", "Our own script averages the atoms' charges, and gives any maximum of the density on a bond between two like atoms of a non-metal or metalloid to those atoms.", "Electrons between the atoms, as in an electride, count as an atom's unless the density has a maximum there.", "The values leave out spin–orbit coupling."], "caution": "The crystal's structure or ground state is in some doubt; see the notes after the results.", "structure": {"cell": {"a": 9.47, "b": 9.559, "c": 10.641}, "sites": [["Y", "8l", 0, 0.2955, 0.2406], ["Y", "8m", 0.2002, 0, 0.1809], ["Y", "8n", 0.2814, 0.3097, 0], ["Si", "4g", 0, 0.128, 0], ["Si", "4i", 0, 0, 0.3856], ["Bi", "2b", 0, 0.5, 0.5], ["Bi", "2d", 0.5, 0, 0.5]], "relaxed_in": "r²SCAN", "starting_structure": "a calculated one from the Alexandria database"}, "values": {"mean_charges_e": {"Y": 1.03, "Si": -2.04, "Bi": -2.12}, "charges_of_unlike_sites_e": {"Y1": 0.78, "Y2": 1.15, "Y3": 1.17, "Si1": -1.99, "Si2": -2.08, "Bi1": -2.17, "Bi2": -2.07}, "mean_basin_volumes_Å3": {"Y": 22.5, "Si": 30.6, "Bi": 45.0}}, "ground_state": {"method": "r²SCAN", "program": "our DFT code", "energy_above_hull_meV_per_atom": 77, "magnetic_order": "antiferromagnetic", "kind_of_order_is_decided_in_this_method": false}, "notes_on_the_results": {"notes": ["The remaining notes are on the crystal's structure and ground state.", "The magnetic order is undecided, since the lowest states are too close to rank with confidence. DFT often gives a metal weak moments that the real one lacks, so this one's may not be real."]}, "run_times": {"this_property": ["Our DFT code, r²SCAN single point with Bader charges (36 atoms, 108 k-points, spin-polarised): 4.5 min on 16 vCPUs (AMD EPYC)."]}}